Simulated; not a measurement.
{"formula": "Ti3AuH3", "space_group": "Pm-3n", "property": "electric field gradients and quadrupole couplings", "method": {"name": "r²SCAN", "program": "dft", "known_error": "In our tests on 74 crystals, 83 quadrupole couplings of various elements lay typically 10% from the measured ones, and within 25% four times in five, though small ones can be far off."}, "notes": ["The gradients are for atoms at rest. Vzz is the tensor's principal value of largest size. A coupling is the size of eQVzz/h, for the isotope's tabulated quadrupole moment Q (Stone, IAEA, INDC(NDS)-0833, 2021).", "Spin–orbit coupling is left out, which can move the gradients at and beside Au. In our tests it moved some heavy elements' by next to nothing, and Bi's in Bi₂Se₃ by over half.", "Our tests had no ²H."], "caution": "Some of these results are doubtful; see the notes after them.", "structure": {"cell": {"a": 5.269}, "sites": [["Ti", "6c", 0.25, 0, 0.5], ["Au", "2a", 0, 0, 0], ["H", "6d", 0.25, 0.5, 0]], "relaxed_in": "r²SCAN", "starting_structure": "a calculated one from the Materials Project"}, "values": {"sites": {"Ti": {"Vzz_1e21_V_per_m2": -4.79, "asymmetry": 0.0, "Vzz_axis": "along ⟨100⟩", "isotope": "49Ti", "quadrupole_coupling_size_MHz": 28.6, "highest_NQR_line_MHz": 6.13}, "Au": {"Vzz_1e21_V_per_m2": 0.0}, "H": {"Vzz_1e21_V_per_m2": 0.33, "asymmetry": 0.0, "isotope": "2H", "quadrupole_coupling_size_MHz": 0.023, "highest_NQR_line_MHz": 0.017}}}, "ground_state": {"method": "r²SCAN", "program": "dft", "energy_above_hull_meV_per_atom": 0, "magnetic_order": "none"}, "notes_on_the_results": {"notes": ["Among the atoms of Ti, Vzz lies along 3 different directions.", "At H, a coarser mesh of k-points may change the gradient by up to a quarter, or by 0.04 × 10²¹ V/m² where it is small."]}, "run_times": {"this_property": ["r²SCAN single point with electric field gradients, 2 runs (14 atoms): 10 s (686 k-points) and 15 s (1,372 k-points) on 4 vCPUs (AMD EPYC)."]}}